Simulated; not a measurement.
{"formula": "SrCa2SbO6", "space_group": "R-3", "property": "band gap", "method": {"name": "HSE06, without phonons or spin–orbit coupling", "program": "dft", "known_error": "We have no test on such magnets, and in our tests on 44 magnetic insulators of 3d metals HSE06 missed the measured gap by 0.7 eV on average."}, "notes": ["The least direct gap is taken within one spin.", "HSE06 with spin–orbit coupling isn't set up here for magnets.", "Spin–orbit coupling, which is left out, may change this gap.", "Coordinates of k are in the reciprocal axes of the conventional cell.", "The remaining notes are on the crystal's structure and ground state.", "r²SCAN can give a metal moments that are too large, or that the real one lacks, and can choose the wrong order."], "caution": "The crystal's structure or ground state is in some doubt; see the notes after the results.", "structure": {"cell": {"a": 5.963, "c": 14.362}, "sites": [["Sr", "3a", 0, 0, 0], ["Ca", "6c", 0, 0, 0.2816], ["Sb", "3b", 0, 0, 0.5], ["O", "18f", 0.0126, 0.2718, 0.5834]], "relaxed_in": "r²SCAN", "starting_structure": "a calculated one from the Alexandria database"}, "values": {"band_gap_eV": 0.34, "gap_type": "indirect", "valence_top_at": "zone-boundary point k = (0, 0, 1.5)", "conduction_bottom_at": "Γ", "least_direct_gap_eV": 0.58, "least_direct_gap_at": "Γ", "band_gap_with_spin_orbit_eV": null, "sizes_of_the_largest_moments_within_atomic_spheres_μB": {"O": 0.16}}, "ground_state": {"method": "r²SCAN", "program": "dft", "energy_above_hull_meV_per_atom": 140, "band_gap_eV": 0.0, "band_gap_with_spin_orbit_eV": 0.0, "magnetic_order": "ferromagnetic", "kind_of_order_is_decided_in_this_method": false}, "notes_on_the_results": {"notes": ["Both edges belong to the minority spin.", "The remaining notes are on the crystal's structure and ground state.", "The magnetic order is undecided, since a rougher run with opposed spins, which are slight within the atomic spheres, ended near or below parallel spins and wasn't followed up.", "The crystal's carriers and moments are those of holes in its anions' p bands. A functional without exact exchange spreads such holes too far, and so can a hybrid on the same symmetric structure. A real crystal would probably trap them, on single anions or in bonds between two, and not be a magnetic metal."]}, "run_times": {"this_property": ["HSE06 single point with band energies, 2 runs (10 atoms, 5×5×5 k-mesh, spin-polarised): 66 s (bands at 6 k-points) and 67 s (bands at 3 k-points) on 16 vCPUs (Intel Xeon)."]}}